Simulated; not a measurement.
{"formula": "SrAg2GeS4", "space_group": "I222", "property": "Seebeck coefficient against doping and temperature", "of": {"carriers": "holes"}, "method": {"name": "Boltzmann equation at a constant relaxation time, on r²SCAN's bands with spin–orbit coupling", "program": "The DFT code and BoltzTraP2 26.3.1", "known_error": "In our tests on 18 doped crystals with gaps under 1 eV in r²SCAN, it missed 76 measured coefficients by 24 μV/K in the median, and nine in ten by under 100."}, "notes": ["BoltzTraP2 interpolated the bands from 152 k-points that symmetry leaves distinct, and misses further points near the edges by about 1 meV.", "Each mass is that of one parabolic band with as many holes and the same conductivity or Seebeck coefficient. Those are of the holes alone, and count the undoped crystal's own among them.", "The values without an axis are for grains of all orientations side by side.", "While one sign of carrier conducts, the coefficient depends on how the relaxation time changes with energy, and not on its length. The second set of values has scattering in proportion to the density of states, which in doped crystals missed measurements by more, nearly always falling short, and sometimes had the wrong sign.", "The highest power factor is sought among the dopings of 10¹⁷ to 10²¹ per cm³ that give the coefficient the carriers' own sign, and leave the Fermi level within 0.5 eV of the gap.", "Doping only moves the Fermi level in the static crystal's bands, which is crude at 10²¹ per cm³. Phonon drag and polarons are left out, and whether the crystal can be so doped or so heated isn't calculated.", "The remaining notes are on the crystal's structure and ground state.", "r²SCAN puts Cu's and Ag's filled d levels too high, so such a compound's gap is typically 0.6 to 1.1 eV too narrow, and can close."], "caution": "Some of these results are doubtful; see the notes after them.", "values": {"net_doping_per_cm3": [1e+18, 1e+19, 1e+20, 1e+21], "seebeck_coefficient_microvolt_per_K": {"300 K": [400, 209, 68, null], "600 K": [491, 296, 124, null], "900 K": [496, 349, 167, null]}, "seebeck_coefficient_with_scattering_by_density_of_states_microvolt_per_K": {"300 K": [349, 164, 40, null], "600 K": [438, 245, 81, null], "900 K": [418, 293, 115, null]}, "seebeck_coefficient_by_axis_microvolt_per_K": {"a": {"300 K": [399, 209, 67, null], "600 K": [491, 295, 123, null], "900 K": [495, 349, 167, null]}, "b": {"300 K": [400, 210, 68, null], "600 K": [492, 296, 124, null], "900 K": [505, 349, 166, null]}, "c": {"300 K": [399, 209, 68, null], "600 K": [491, 296, 124, null], "900 K": [481, 350, 168, null]}}, "conductivity_over_relaxation_time_1e18_per_ohm_m_s": {"300 K": [0.061, 0.6, 5.6, null], "600 K": [0.058, 0.57, 5.4, null], "900 K": [0.058, 0.54, 5.2, null]}, "conductivity_over_relaxation_time_by_axis_1e18_per_ohm_m_s": {"a": {"300 K": [0.081, 0.8, 7.4, null], "600 K": [0.077, 0.76, 7.2, null], "900 K": [0.077, 0.72, 6.8, null]}, "b": {"300 K": [0.07, 0.7, 6.5, null], "600 K": [0.067, 0.66, 6.3, null], "900 K": [0.067, 0.63, 6.0, null]}, "c": {"300 K": [0.032, 0.31, 2.9, null], "600 K": [0.03, 0.3, 2.8, null], "900 K": [0.03, 0.28, 2.7, null]}}, "undoped_seebeck_coefficient_microvolt_per_K": {"600 K": -184, "900 K": -113}, "undoped_seebeck_coefficient_with_scattering_by_density_of_states_microvolt_per_K": {"600 K": -406, "900 K": -217}, "undoped_seebeck_coefficient_by_axis_microvolt_per_K": {"a": {"600 K": -203, "900 K": -121}, "b": {"600 K": -102, "900 K": -41}, "c": {"600 K": -282, "900 K": -214}}, "undoped_conductivity_over_relaxation_time_1e18_per_ohm_m_s": {"600 K": 0.00076, "900 K": 0.022}, "undoped_conductivity_over_relaxation_time_by_axis_1e18_per_ohm_m_s": {"a": {"600 K": 0.001, "900 K": 0.029}, "b": {"600 K": 0.00078, "900 K": 0.022}, "c": {"600 K": 0.00045, "900 K": 0.013}}, "undoped_carriers_of_each_sign_per_cm3": {"600 K": 5100000000000000.0, "900 K": 1.6e+17}, "fermi_level_below_the_valence_band_top_eV": {"300 K": [-0.05, 0.01, 0.15, null], "600 K": [-0.17, -0.04, 0.13, null], "900 K": [-0.3, -0.12, 0.11, null]}, "conductivity_mass_in_electron_masses": {"300 K": [0.46, 0.47, 0.5, null], "600 K": [0.49, 0.49, 0.52, null], "900 K": [0.52, 0.52, 0.54, null]}, "seebeck_mass_in_electron_masses": {"300 K": [0.48, 0.48, 0.5, null], "600 K": [0.49, 0.49, 0.51, null], "900 K": [0.5, 0.5, 0.51, null]}, "highest_power_factor_over_relaxation_time_1e10_W_per_m_K2_s": {"300 K": 3.0, "600 K": 8.3, "900 K": 15}, "doping_at_that_power_factor_per_cm3": {"300 K": 3e+19, "600 K": 8e+19, "900 K": 2e+20}, "seebeck_coefficient_at_that_power_factor_microvolt_per_K": {"300 K": 130, "600 K": 136, "900 K": 139}, "gap_of_these_bands_eV": 0.84}, "structure": {"cell": {"a": 6.799, "b": 6.93, "c": 7.682}, "sites": [["Ag", "4i", 0, 0, 0.3013], ["Sr", "2b", 0.5, 0, 0], ["Ge", "2d", 0, 0.5, 0], ["S", "8k", 0.189, 0.3126, 0.8355]], "relaxed_in": "r²SCAN", "starting_structure": "a calculated one, made by putting other elements into a structure from the Materials Project or the Crystallography Open Database and relaxing it with the learned potential PET-OMat"}, "ground_state": {"method": "r²SCAN", "program": "dft", "energy_above_hull_meV_per_atom": 0, "magnetic_order": "none"}, "notes_on_the_results": {"notes": ["The undoped crystal's own electrons and holes change the coefficient by 10 μV/K or more up to 10¹⁸ per cm³ at 900 K, and the second set's often at heavier doping and lower temperature too. Those values hang on the gap, and on giving electrons and holes the same relaxation time. r²SCAN usually makes a gap too narrow. HSE06 gives these bands a gap of 1.41 eV.", "The bands have a gap of 0.84 eV, against a gap of 0.85 eV without spin–orbit coupling.", "Within 0.3 eV of their top, the valence bands have maxima at the zone-boundary point k = (0, 0, 1) (one valley). Here k is in the reciprocal axes of the conventional cell. Valleys with a barrier of under 15 meV between them count as one.", "The undoped values hang on the gap, and the coefficient above all on the assumption that electrons and holes have the same relaxation time. At 600 K they hold only for a perfect crystal, since a real one's defects can outnumber so few carriers. At 300 K the gap is too wide for the sums to give them.", "A null Seebeck coefficient at one doping is where the Fermi level would lie over 0.5 eV beyond the gap, which wasn't calculated."]}, "run_times": {"this_property": ["r²SCAN+SOC single point with band energies, 3 runs (8 atoms, 108 k-points): from 20 s (bands at 46 k-points) to 26 s (bands at 62 k-points) on 16 vCPUs (AMD EPYC), summing to 66 s.", "BoltzTraP2, band interpolation and Boltzmann transport (8 atoms, 6 bands, 152 irreducible k-points): 6 s on 4 vCPUs (AMD EPYC).", "BoltzTraP2, band interpolation and search for valleys (8 atoms, 6 bands, 152 irreducible k-points): 3 s on 4 vCPUs (AMD EPYC).", "Together these used 18 vCPU-minutes."]}}